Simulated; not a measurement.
{"formula": "AlTc3O12", "space_group": "R3c", "property": "refractive index and optical absorption", "method": {"name": "r²SCAN by independent particles, moved to HSE06's gap, without excitons, local fields, phonons or spin–orbit coupling", "program": "dft", "known_error": "In our tests on 54 crystals with direct gaps over 1.2 eV, it missed the refractive index measured below the gap by 3% on average, while Abbe numbers were about a quarter too high, and absorption near the edge was often only half the measured."}, "notes": ["The onsets share the error of HSE06's gap. In our tests on 35 oxides of early transition metals to which it gave over 4 eV, HSE06's gap was always wider than the measured one, mostly an edge of absorption, by 1.0 eV on average.", "Coordinates of k are in the reciprocal axes of the conventional cell.", "The remaining notes are on the crystal's structure and ground state.", "The gap in r²SCAN is typically 20 to 30% too narrow, by our tests."], "values": {"refractive_index_at_long_wavelengths": 1.96, "electronic_permittivity": 3.83, "refractive_index_at_589_nm": 2.03, "refractive_index_at_589_nm_by_polarisation": {"across c": 2.04, "along c": 1.99}, "birefringence_at_long_wavelengths": 0.047, "birefringence_at_589_nm": 0.054, "abbe_number": 19, "onset_of_direct_absorption_at_1_per_μm_eV": 4.71, "onset_above_band_gap_eV": 0.03, "onset_of_direct_absorption_at_10_per_μm_eV": 4.78, "direct_absorption_at_589_nm_per_μm": 0, "efficiency_of_an_ideal_solar_cell_0.5_μm_thick_by_direct_absorption_percent": 0.0}, "structure": {"cell": {"a": 8.34, "c": 26.735}, "sites": [["Al", "6a", 0, 0, 0], ["Tc", "18b", 0.0106, 0.3055, 0.0903], ["O", "18b", 0.0744, 0.2123, 0.0403], ["O", "18b", 0.1779, 0.4215, 0.4017], ["O", "18b", 0.1898, 0.3907, 0.2931], ["O", "18b", 0.204, 0.4575, 0.1257]], "relaxed_in": "r²SCAN", "starting_structure": "a guess, made by putting other elements into another crystal's structure, and relaxing or resizing it with learned potentials"}, "ground_state": {"method": "r²SCAN", "program": "dft", "energy_above_hull_meV_per_atom": 0, "magnetic_order": "none"}, "notes_on_the_results": {"notes": ["Every transition is moved up by 1.02 eV, which makes the least direct gap 4.68 eV, as in HSE06. That is also its band gap.", "The transition across r²SCAN's least direct gap, at the zone-boundary point k = (0, 0.5, 1), is forbidden or nearly so: its Kane energy 2|p|²/m is under 0.01 eV. The first transition at that point whose mean Kane energy is 1 eV or more lies 0.31 eV higher. But absorption is strong just above that gap, so the transition across the least direct gap doesn't describe the edge.", "The polarisations' onsets lie close together: their spread, from where one reaches 1 per μm to where all do, is 0.03 eV.", "Up to 12 eV, the mean ε₂, smoothed by 0.1 eV, has 5 peaks, of which the lowest in energy and the most prominent are 8.7 at 5.2 eV, 5.7 at 7.7 eV, 4.5 at 8.9 eV and 2.7 at 11.6 eV."]}, "run_times": {"this_property": ["HSE06 single point with band energies (32 atoms, 16 k-points, bands at 3 k-points): 1.9 min on 16 vCPUs (Intel Xeon).", "r²SCAN single point with independent-particle optics (32 atoms, 50 k-points, 258 bands, k·p interpolation between the k-points): 4.3 min on 4 vCPUs (Intel Xeon).", "r²SCAN single point with independent-particle optics (32 atoms, 50 k-points, 1 k-point for the optics, 90 empty bands): 1.9 min on 4 vCPUs (Intel Xeon).", "Together these used 56 vCPU-minutes."]}}